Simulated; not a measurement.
{"fragment": "AlCl3", "formula": "AlCl3", "covered_by": "Br*, 12 in the cell, or 8.6 a nm²", "face": "Al₃Ti(110)", "about": "Part of a network of reactions for the thermal atomic layer deposition of Al3Ti on itself. The slab was cut from the crystal at rev-vdW-DF2's lattice (a = 3.833, c = 8.610 Å), and is 8.1 Å thick, with its lowest 57% of atoms held and Al outermost. In rev-vdW-DF2 it had the lowest surface energy of 23 endings of 9 low-index faces that aren't polar, each in its smallest cell, at chemical potentials midway between those of the film's equilibria with its two neighbouring solids. In rev-vdW-DF2's tests of this slab with Cl, CO and an adatom, a finer k-mesh than the energies' moved an energy of adsorption by up to 0.03 eV (1.9%), a wider cell (where the site was the same) by 0.007 eV (0.5%), and more held layers by 0.07 eV (4.5%), where the percentages are of those energies' mean size.", "method": "Plane-wave PAW DFT in our DFT code. rev-vdW-DF2 made the structures and vibrations, from starts that learned potentials proposed, and r²SCAN+rVV10, optB88-vdW and RPBE are single points on those structures. optB88-vdW is close kin to rev-vdW-DF2, so their agreement shows little. RPBE has no dispersion, so it binds large fragments too weakly, to the slab and to each other. A star marks what is adsorbed. Energies are electronic, with no zero-point energy unless they say so. PET-MAD ran with D3 dispersion. The slab is Al66Ti18, with its lowest 48 atoms held, in a cell of 1.40 nm² by 27.5 Å, with a dipole correction. Its k-mesh is 2×2 shifted for structures and 3×3 shifted for energies, which are extrapolated from a Gaussian smearing of 0.2 eV. Each energy had a search for lower electronic states. rev-vdW-DF2's also tested for a magnet, and the other methods have spin only where it found one. In a bond or a structure the slab's atoms are marked (s) and the layer's (l), and z is from the slab's highest atom under the layer alone. Atoms count as bonded within 1.22 times the sum of their covalent radii plus 0.1 Å, and hollows of different stacking aren't told apart. Wavenumbers are with the slab held still, so by the reduced mass the stretch of a bond to one of its atoms is too low, by up to about half where that atom is much the lighter. The layer is held still too, so the stretch of a heavy atom's bond to one of its light atoms can be several times too low. The layer's copies are spectators, and whatever the equation names is added to them. Every structure has that same count, which stay whole on the slab but are arranged anew, and its energy is taken against the layer alone, as its own search arranged it, which needn't be the lowest way. What is added can squeeze the spectators into the rest of a small cell, which can cost more than on a wide face at this coverage. Only a metal atom that is added, bare or in a complex, may bond to spectators, and not if one of its ligands is their like. Any other bond to one counts as another species, and so as another step. Whether such a layer would form, or last at a process's temperature, isn't tested here.", "the_layer_alone_in_rev-vdW-DF2": {"copies_by_their_bonds": {"Br to 2 Al and 1 Ti": 5, "Br to 1 Al": 4, "Br to 2 Al": 3}, "it_rebuilds_the_face": "It moves atoms of the slab by up to about 1.6 Å."}, "known_errors": ["Against 9 binding energies of H, O and small molecules on Ru, Rh and Ir, derived from measurements, the mean absolute error was 0.33 eV (29% of the mean size) in rev-vdW-DF2, 0.49 (43%) in r²SCAN+rVV10, 0.33 (29%) in optB88-vdW and 0.29 (25%) in RPBE. In rev-vdW-DF2, all of them were too strong. RPBE's error is mostly that of NH₃ and two alkanes, which it binds too weakly or not at all. In rev-vdW-DF2, 7 differences between them of over 0.2 eV (0.61 on average) were 25% off, and 100% had the right sign. So rev-vdW-DF2 missed our pass mark (0.2 eV and 25%, with differences under 50% off and 85% right in sign). Trends between faces are barely tested. No measured case had a halogen, a precursor or a large ligand, or was on Mo or a compound.", "In all 26 whole reactions that were checked against tabulated enthalpies (of metal halides, carbonyls and RuO₄), all four methods put the way from the gaseous precursor to the film too far uphill, by a mean 1.6 to 1.9 eV a molecule (47% to 57% of the mean size). Their spread doesn't show this error, and how it's shared among the steps is unknown.", "That check is of clean faces. Among spectators only two values were checked, water's binding among O on Ru and CO's barrier to burning among O on Rh (with 0.44 of a layer, against the measured 0.5), and the mean absolute error was 0.18 eV (20% of the mean size) in rev-vdW-DF2, 0.33 (37%) in r²SCAN+rVV10, 0.18 (21%) in optB88-vdW and 0.27 (30%) in RPBE. These are too few for a pass.", "A lower arrangement may exist. A fragment that is no step's reactant has seldom had such a start.", "Of 161 random states and tops on covered faces, a search twice as long from another seed found one lower by over 0.1 eV for 29 (18%), by 1.12 eV at most, and only a higher one for 25. It found one for 1 of the 2 that had none.", "In 14 random cases with no spin in the narrower cells, VASP's r²SCAN+rVV10 gave the saddles' heights over their two ends within 0.008 eV of this program's on average (1.0% of their mean size), and 0.04 eV at worst."], "search": "The learned potential PET-MAD relaxed 112 starts, and then 96 changes to the lowest. The starts brought the free molecule down onto the layer or into a hole in it, or took its poses from the clean face, so a lower form may lie behind a barrier. Some were set aside, as one of the slab's atoms left its site (27 starts); a spectator rose out of contact with the slab (13 starts); it broke up (1 start). Another learned potential relaxed the lowest again. DFT relaxed 5 of the proposed structures.", "reaction": "AlCl3(g) → AlCl3*", "its_energy_eV": {"covered": {"rev-vdW-DF2": -0.73, "r²SCAN+rVV10": -0.79, "optB88-vdW": -0.84, "RPBE": -0.06, "range": "0.78 eV, 129% of their mean size (0.11 eV without RPBE)", "signs": "agree"}, "clean": {"rev-vdW-DF2": -2.06, "r²SCAN+rVV10": -2.14, "optB88-vdW": -2.05, "RPBE": -1.22}}, "rise_from_the_clean_face_eV": {"rev-vdW-DF2": 1.34, "r²SCAN+rVV10": 1.35, "optB88-vdW": 1.2, "RPBE": 1.15, "range": "0.20 eV, 16% of their mean size (0.15 eV without RPBE)", "signs": "agree"}, "in_rev-vdW-DF2": {"bonded": "it lies clear of the slab; Al to a spectator's Br", "bonded_on_the_clean_face": "Al to 4 Al and 1 Ti; Cl to 1 Al (×2)", "bonds_to_the_slab_Å": "none, and the nearest contact is 4.41 Å", "own_bonds_Å": {"Al1–Cl2": 2.1, "Al1–Cl3": 2.13, "Al1–Cl4": 2.11}, "bader_charge_e": -0.03, "bader_charges_e": {"Al1": 2.36, "Cl2": -0.79, "Cl3": -0.8, "Cl4": -0.8}, "work_function_eV": {"the_layer_alone": 5.38, "with_it": 6.1}, "wavenumbers_cm-1": "15 31 38 79 86 92 142 146 207 365 530 565", "to_the_nearest_spectators_Å": ["Al1–Br(l) 2.61", "Cl4–Br(l) 3.46", "Cl3–Br(l) 3.52"], "structure_Å": "Al1 0.00 0.00 3.92; Cl2 -0.46 -1.49 5.32; Cl3 -1.66 1.10 3.17; Cl4 1.73 1.17 4.18; Br(l) 0.64 -1.68 2.03; Br(l) 3.43 0.66 1.21; Br(l) -2.62 -1.09 0.58"}, "notes": ["AlCl3* is bound differently on the clean face (Al to 4 Al and 1 Ti; Cl to 1 Al (×2)), so the two faces' values are of unlike states."], "notes_on_the_results": {"doubts": ["AlCl3*, with the layer, moves an atom of the slab by about 1.59 Å, so it doesn't simply lie on the face as that was cut."]}, "run_times": ["a search for a fragment's layers with the learned potential PET-MAD (102 atoms): 3,345 s on 16 vCPUs (AMD EPYC).", "anneals by molecular dynamics, and relaxations with a learned potential, and not DFT (96 atoms): 150 s on one shared H100.", "relaxations with a learned potential, and not DFT, 2 runs (96 to 100 atoms): 1 s each on one shared H100.", "rev-vdW-DF2 relaxation of a slab in our DFT code, 9 runs (96 to 100 atoms): 72 to 428 s each on 16 vCPUs (AMD EPYC, Intel Xeon).", "rev-vdW-DF2 single point on a slab in our DFT code, with a search for lower electronic states, 4 runs (96 to 100 atoms): 21 to 669 s each on 16 vCPUs (AMD EPYC, Intel Xeon).", "a search for a fragment's poses with the learned potential PET-MAD (88 atoms): 512 s on 16 vCPUs (AMD EPYC).", "a search for a fragment's poses among spectators with the learned potential PET-MAD (100 atoms): 1,374 s on 16 vCPUs (Intel Xeon).", "r²SCAN+rVV10 single point on a slab in our DFT code, with a search for lower electronic states, 2 runs (96 to 100 atoms): 159 to 223 s each on 16 vCPUs (AMD EPYC, Intel Xeon).", "optB88-vdW single point on a slab in our DFT code, with a search for lower electronic states, 2 runs (96 to 100 atoms): 42 to 78 s each on 16 vCPUs (AMD EPYC, Intel Xeon).", "RPBE single point on a slab in our DFT code, with a search for lower electronic states, 2 runs (96 to 100 atoms): 28 to 32 s each on 16 vCPUs (AMD EPYC).", "rev-vdW-DF2 force constants of an adsorbate by finite differences in our DFT code (100 atoms): 486 s on 16 vCPUs (Intel Xeon)."]}